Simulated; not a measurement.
{"formula": "Ba3Pb2(BO3)3Br", "space_group": "C222_1", "property": "elastic stiffness", "method": {"name": "r²SCAN, from the stresses under strains of about 1% with the atoms relaxed, at 0 K", "program": "dft", "known_error": "In our tests of r²SCAN on semiconductors and insulators without moments, the bulk modulus was typically 6% from the measured one (167 crystals), and the shear modulus 4%, mostly too high (57)."}, "notes": ["The constants are the independent ones, in Voigt's notation, with x along a and y in the plane of a and b.", "The first three moduli are a polycrystal's, as Hill's means of Reuss's and Voigt's bounds, and they give the sound speeds and the Debye temperature. The hydrostatic bulk modulus is a single crystal's, in the limit of zero pressure. The minimum conductivity is Cahill's estimate of what vibrations alone would carry in the same solid fully disordered, at high temperature, and isn't the crystal's.", "An elastically stable crystal can still have unstable vibrations.", "The values leave out spin–orbit coupling.", "The remaining notes are on the crystal's structure and ground state.", "The gap in r²SCAN is typically 20 to 30% too narrow, by our tests.", "With spin–orbit coupling a gap in r²SCAN is usually too narrow, so it needn't be nearer the real one than the gap without."], "values": {"bulk_modulus_GPa": 52.5, "shear_modulus_GPa": 24.4, "young_modulus_GPa": 63.3, "poisson_ratio": 0.3, "elastically_stable": true, "elastic_constants_GPa": {"C11": 76.1, "C12": 31.4, "C13": 43.5, "C22": 84.0, "C23": 39.1, "C33": 87.2, "C44": 26.1, "C55": 29.5, "C66": 23.4}, "density_g_per_cm3": 5.9, "hydrostatic_bulk_modulus_GPa": 52.3, "bulk_modulus_bounds_GPa": [52.3, 52.8], "shear_modulus_bounds_GPa": [24.1, 24.7], "universal_anisotropy_index": 0.14, "bulk_over_shear_modulus": 2.15, "young_moduli_along_x_y_z_GPa": [52.3, 63.9, 56.0], "linear_compressibilities_along_x_y_z_per_TPa": [7.7, 6.92, 4.52], "longitudinal_sound_speed_km_per_s": 3.8, "transverse_sound_speed_km_per_s": 2.03, "mean_sound_speed_km_per_s": 2.27, "debye_temperature_K": 263, "minimum_lattice_thermal_conductivity_W_per_m_K": 0.66}, "structure": {"cell": {"a": 10.576, "b": 14.161, "c": 8.139}, "sites": [["Ba", "4a", 0.2399, 0, 0], ["Ba", "4b", 0, 0.3481, 0.25], ["Ba", "4b", 0, 0.6485, 0.25], ["Pb", "8c", 0.1521, 0.1185, 0.4157], ["B", "4a", 0.619, 0, 0], ["B", "8c", 0.2121, 0.2179, 0.0422], ["O", "4a", 0.489, 0, 0], ["O", "8c", 0.139, 0.1622, 0.1439], ["O", "8c", 0.1636, 0.3033, 0.9892], ["O", "8c", 0.169, 0.3103, 0.4937], ["O", "8c", 0.1823, 0.4937, 0.8503], ["Br", "4b", 0, 0.9126, 0.25]], "relaxed_in": "r²SCAN", "starting_structure": "a calculated one from the Materials Project"}, "ground_state": {"method": "r²SCAN", "program": "dft", "energy_above_hull_meV_per_atom": 0, "magnetic_order": "none"}, "run_times": {"this_property": ["r²SCAN relaxation in a fixed cell for the elastic constants, 7 runs (36 atoms, 36 k-points): from 40 s to 83 s (both of those: 6 steps) on 16 vCPUs (AMD EPYC), summing to 6.6 min."]}}